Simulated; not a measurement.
{"formula": "Mg4IrPtGe2", "space_group": "P-6m2", "property": "Bader charges", "method": {"name": "r²SCAN, with Bader's analysis of the density", "program": "our DFT code", "known_error": "In our tests on over 100 crystals, our DFT code's and VASP's mean charges of an element differed by 0.01 e in the median, and by about 0.3 e at most, in perchlorates, where our DFT code's match a calculation with all the electrons."}, "notes": ["A Bader charge is not an oxidation state: in a salt it's usually smaller, and in an alloy it also counts how the atoms share the space.", "Our own script averages the atoms' charges, and gives any maximum of the density on a bond between two like atoms of a non-metal or metalloid to those atoms.", "Electrons between the atoms, as in an electride, count as an atom's unless the density has a maximum there.", "The values leave out spin–orbit coupling."], "values": {"mean_charges_e": {"Mg": 1.56, "Ir": -3.05, "Pt": -2.65, "Ge": -0.28}, "mean_basin_volumes_Å3": {"Mg": 6.3, "Ir": 36.9, "Pt": 34.7, "Ge": 21.3}}, "structure": {"cell": {"a": 4.324, "c": 8.602}, "sites": [["Mg", "2g", 0, 0, 0.3294], ["Mg", "2h", "1/3", "2/3", 0.1628], ["Ir", "1a", 0, 0, 0], ["Pt", "1d", "1/3", "2/3", 0.5], ["Ge", "1e", "2/3", "1/3", 0], ["Ge", "1f", "2/3", "1/3", 0.5]], "relaxed_in": "r²SCAN", "starting_structure": "a calculated one from the Open Quantum Materials Database"}, "ground_state": {"method": "r²SCAN", "program": "our DFT code", "energy_above_hull_meV_per_atom": 0, "magnetic_order": "none"}, "run_times": {"this_property": ["Our DFT code, r²SCAN single point with Bader charges (8 atoms, 864 k-points): 28 s on 4 vCPUs (AMD EPYC)."]}}